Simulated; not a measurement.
{"formula": "Co2S3", "space_group": "R-3", "property": "Bader charges", "method": {"name": "r²SCAN, with Bader's analysis of the density", "program": "our DFT code", "known_error": "In our tests on over 100 crystals, our DFT code's and VASP's mean charges of an element differed by 0.01 e in the median, and by about 0.3 e at most, in perchlorates, where our DFT code's match a calculation with all the electrons."}, "notes": ["Sites are numbered by element in the order of the structure's list, and are given only where an element's atoms differ by 0.05 e or more.", "A Bader charge is not an oxidation state: in a salt it's usually smaller, and in an alloy it also counts how the atoms share the space.", "Our own script averages the atoms' charges, and gives any maximum of the density on a bond between two like atoms of a non-metal or metalloid to those atoms.", "Electrons between the atoms, as in an electride, count as an atom's unless the density has a maximum there.", "The remaining notes are on the crystal's structure and ground state.", "Without a U, r²SCAN can turn an insulating sulfide or selenide with moments into a metal, as r²SCAN did GaV₄S₈ in our tests, though most such metals had no gap in HSE06 either.", "r²SCAN can give a metal moments that are too large, or that the real one lacks, and can choose the wrong order."], "caution": "The crystal's structure or ground state is in some doubt; see the notes after the results.", "structure": {"cell": {"a": 5.809, "c": 15.241}, "sites": [["Co", "3a", 0, 0, 0], ["Co", "3b", 0, 0, 0.5], ["Co", "6c", 0, 0, 0.1734], ["S", "18f", 0.0049, 0.3285, 0.0912]], "relaxed_in": "r²SCAN", "starting_structure": "a calculated one from the Alexandria database"}, "values": {"mean_charges_e": {"Co": 0.8, "S": -0.54}, "charges_of_unlike_sites_e": {"Co1": 0.9, "Co2": 0.8, "Co3": 0.76}, "mean_basin_volumes_Å3": {"Co": 9.2, "S": 18.6}}, "ground_state": {"method": "r²SCAN", "program": "our DFT code", "energy_above_hull_meV_per_atom": 55, "magnetic_order": "ferromagnetic", "kind_of_order_is_decided_in_this_method": false}, "notes_on_the_results": {"notes": ["The remaining notes are on the crystal's structure and ground state.", "Another structure of this formula, one from the Materials Project in space group R-3c, lies 32 meV per atom below the crystal.", "The magnetic order is undecided, since the lowest states are too close to rank with confidence."]}, "run_times": {"this_property": ["Our DFT code, r²SCAN single point with Bader charges (10 atoms, 700 k-points, spin-polarised): 42 s on 16 vCPUs (Intel Xeon)."]}}